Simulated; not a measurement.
{"material": "amorphous Bi₄₆W₄₀Te₁₄ oxide", "nominal_atomic_percent": {"Bi": 14.51, "O": 68.45, "Te": 4.42, "W": 12.62}, "how_its_cells_were_made": "The learned potential PET-MAD-S 1.6 cooled 6 melts of about 99 atoms (starting temperature 3900 to 4300 K) at 86 to 94 K/ps, with its pressure corrected to DFT's, to 45% of their starting temperature, and then to 300 K in a few ps. VASP, in r²SCAN+rVV10 without spin, then relaxed each glass's atoms and volume at 0 K. Springs kept the hot anions from pairing. So fast a quench leaves more disorder than a real glass has, and the composition may really crystallise or unmix.", "cell": "Number 4 of 6. One cell's values scatter about the glass's.", "atoms_in_the_cell": {"Bi": 14, "O": 67, "Te": 5, "W": 12}, "structure": {"method": "A learned potential's quench, last relaxed in r²SCAN+rVV10 by our DFT code.", "cubic_cell_side_angstrom": 11.762, "positions_angstrom": {"Bi": [[8.91, 9.05, 1.31], [6.68, 2.93, 5.94], [10.77, 3.95, 5.87], [9.55, 9.63, 9.27], [11.0, 6.38, 9.45], [7.27, 11.1, 7.07], [10.44, 8.95, 5.81], [6.56, 2.8, 10.65], [2.82, 1.03, 0.78], [5.19, 5.79, 7.91], [4.57, 8.88, 6.48], [3.27, 8.3, 10.05], [1.82, 7.33, 3.63], [1.08, 3.89, 2.71]], "O": [[10.54, 3.69, 2.01], [11.62, 10.6, 9.36], [4.98, 1.16, 6.43], [4.77, 9.65, 10.94], [9.23, 10.08, 7.17], [2.11, 11.35, 2.48], [3.24, 3.84, 3.18], [9.59, 5.25, 8.11], [1.27, 0.78, 7.92], [7.28, 4.97, 6.64], [5.76, 0.6, 10.83], [9.33, 8.29, 3.4], [5.27, 11.23, 8.52], [4.24, 2.79, 0.63], [2.25, 3.14, 7.57], [10.23, 7.94, 8.09], [2.4, 4.81, 0.33], [0.78, 4.27, 9.62], [11.15, 1.93, 9.73], [4.31, 6.54, 11.08], [10.0, 4.84, 11.22], [2.46, 11.36, 5.39], [7.42, 0.55, 4.79], [2.64, 10.07, 8.6], [7.38, 7.29, 0.83], [0.78, 9.23, 4.03], [4.63, 8.02, 8.53], [0.38, 10.05, 6.66], [11.28, 2.77, 7.55], [3.52, 9.16, 3.87], [4.68, 3.92, 6.64], [9.31, 1.32, 2.72], [4.68, 3.98, 10.19], [9.1, 7.16, 10.49], [6.59, 9.37, 6.22], [7.17, 5.15, 10.78], [8.19, 4.75, 1.51], [4.27, 1.38, 2.67], [3.06, 5.67, 8.16], [11.64, 8.32, 10.96], [9.95, 6.79, 1.34], [7.4, 10.33, 11.62], [2.46, 5.17, 5.59], [8.5, 3.5, 3.95], [8.56, 3.01, 9.44], [11.53, 6.43, 3.76], [7.9, 10.52, 2.62], [2.0, 7.68, 5.88], [2.08, 1.95, 10.23], [9.06, 2.4, 0.37], [9.36, 6.69, 5.69], [6.78, 2.52, 1.93], [1.72, 10.43, 11.54], [9.11, 0.35, 8.86], [1.25, 2.16, 1.58], [6.16, 2.18, 8.58], [5.12, 4.84, 1.49], [1.54, 8.16, 1.55], [9.0, 2.21, 6.79], [5.0, 6.88, 6.15], [11.0, 10.09, 1.34], [7.25, 9.95, 9.06], [0.21, 5.5, 7.0], [0.65, 3.21, 4.73], [9.94, 10.93, 4.63], [1.26, 7.51, 8.48], [5.68, 3.42, 4.07]], "Te": [[10.73, 3.23, 0.11], [9.71, 6.45, 3.21], [4.55, 1.21, 8.23], [8.38, 6.4, 7.25], [3.01, 3.4, 5.81]], "W": [[6.15, 10.64, 10.42], [8.34, 6.05, 11.75], [0.6, 9.28, 0.5], [1.76, 6.41, 7.14], [9.62, 2.0, 8.48], [8.66, 11.71, 3.7], [2.23, 10.39, 3.97], [4.77, 3.08, 2.54], [1.06, 2.67, 8.98], [4.1, 4.87, 11.71], [8.45, 3.09, 2.24], [1.08, 10.8, 8.11]]}}, "density": {"method": "The volume that VASP's r²SCAN+rVV10 gave after the learned potential's quench.", "known_error": "It was 4% from the measured density (root mean square) in 45 oxide glasses and dense films.", "g_per_cm3": 6.98}, "thermal_conductivity": {"method": "Calculated by the harmonic theory of Allen and Feldman, in r²SCAN+rVV10 without spin, by our plane-wave PAW DFT code. That relaxed the cell's atoms again at its volume, to 0.003 eV/Å, and found its force constants by perturbation theory, at 500 eV and Γ. They were interpolated to 4×4×4 wavevectors, with the long-ranged forces of the Born charges. A mode's diffusivity sums its couplings to the others by the heat flux, and we gave that sum's delta function a Gaussian's standard deviation of 0.91 meV, which is four spacings of the lower half of the modes. The modes have Bose–Einstein statistics, and the structure is frozen at every temperature. Anharmonicity, the long free paths of sound waves, any electrons' heat and a film's interfaces are left out.", "known_error": "It usually reads low, and it failed its check on films. For about 55 bulk oxide glasses at room temperature, it gave a median 0.8 of the measured value, and 0.65 to 1.1 for eight in ten. About a quarter of those were measured as diffusivities, which we multiplied by our own heat capacities. For 19 oxide and nitride films the median was 0.8 too, but that range was 0.5 to 1.6, and it predicted the changes between one laboratory's films no better than assuming none. In–Zn and In–Ga–Zn oxides read 0.45 to 0.75, and no oxide of Hf or Zr could be checked. Other temperatures are nearly unchecked, and the cold values can be much lower still, as Si₃N₄'s was at 100 K.", "at_300_k_w_per_m_k": 0.392, "along_x_y_and_z_at_300_k_w_per_m_k": [0.381, 0.403, 0.391], "by_temperature_w_per_m_k": {"100 K": 0.249, "150 K": 0.306, "200 K": 0.344, "250 K": 0.371, "300 K": 0.392, "400 K": 0.419, "500 K": 0.436, "600 K": 0.446}}, "dielectric_response": {"method": "Perturbation theory in r²SCAN+rVV10 by our DFT code, on a shifted 2×2×2 mesh, with the ions' part from the harmonic modes at Γ. One soft mode can dominate that part in a cell.", "known_error": "These weren't themselves checked against measurements. In 356 oxide cells both constants were a median 2% above those of a method in VASP, whose static constant erred by about 25% against measured oxides. That one was 1.6 to 1.8 times too high for five of nine films with much La or Zr, and only 0.4 to 0.6 of the four highest measured constants, those of Nb₂O₅, SrTa₂O₆, LaLuO₃ and a bismuth borate.", "electronic_dielectric_constant": 4.25, "static_dielectric_constant": 21.6, "mean_born_charges_e": {"Bi": 4.46, "O": -2.15, "Te": 3.75, "W": 5.25}}, "run_times": ["r²SCAN+rVV10 relaxation, perturbation theory with a field and Allen–Feldman sums in our DFT code (98 atoms): 880 s on 16 vCPUs (AMD EPYC)."]}